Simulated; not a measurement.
{"formula": "Zr8Co2Ru", "space_group": "C2/m", "property": "magnetic ground state among collinear orders", "method": {"name": "r²SCAN", "program": "dft", "known_error": "On metals of V to Ni other than oxides and halides in our tests, it told rightly whether a magnet has a net moment or is an antiferromagnet in 82 of 96, made strong magnets' net moments 14% too large on average, and gave moments to 13 of 22 that have no magnetic order. Its competing phases and elements may have used any of our builds. Put on one zero, their energies agreed within 0.13 meV per atom in nine of ten, but about one magnetic run in fifty ended in another state."}, "notes": ["r²SCAN puts the magnetic metals Cr, Fe and Co too low in energy beside many of their compounds, so one that has been made can seem unstable, most of all where that element is among its competing phases."], "values": {"magnetic_order": "none", "kind_of_order_is_decided_in_this_method": true, "net_moment_μB_per_formula_unit": 0.0}, "structure": {"cell": {"a": 16.52, "b": 4.658, "c": 6.002, "beta": 109.86}, "sites": [["Zr", "4i", 0.0922, 0, 0.4763], ["Zr", "4i", 0.1766, 0, 0.0116], ["Zr", "4i", 0.3017, 0, 0.6554], ["Zr", "4i", 0.4682, 0, 0.2204], ["Co", "4i", 0.3296, 0, 0.2618], ["Ru", "2a", 0, 0, 0]], "relaxed_in": "r²SCAN", "starting_structure": "a calculated one from the Alexandria database"}, "ground_state": {"method": "r²SCAN", "program": "dft", "energy_above_hull_meV_per_atom": 73}, "notes_on_the_results": {"notes": ["No lower state came from starting with parallel or opposed spins."]}}